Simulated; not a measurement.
{"formula": "TiTaN2", "space_group": "P4/mmm", "property": "dilute substitutional solute", "of": {"solute": "Co"}, "method": {"name": "r²SCAN supercell, relaxed in a fixed cell and corrected for its strain", "program": "dft", "known_error": "In pure non-magnetic metals, plain r²SCAN missed 22 measured heats of solution by 0.13 eV on average and up to 0.5, 32 changes of volume by 0.6 Å³ and up to 3.8, with transition metals' the worst, and 18 bindings with a vacancy by 0.07 eV and up to 0.2, and all three heats at saturation were 0.3 to 0.7 eV too high; no compound was checked."}, "notes": ["One atom of Co took the place of one of Ta or Ti or N in a supercell of 72 atoms that repeats every 9.6 Å, and the atoms were relaxed in the fixed cell. Each of four unlike sites was calculated.", "No site between the atoms was calculated. Each relaxation kept its starting symmetry, so a lower form with less would have been missed. Zero-point motion and the entropy of vibrations are left out.", "An element's sites are numbered in the order in which the structure lists them.", "The values leave out spin–orbit coupling."], "structure": {"cell": {"a": 3.061, "c": 4.31}, "sites": [["Ti", "1a", 0, 0, 0], ["Ta", "1d", 0.5, 0.5, 0.5], ["N", "1b", 0, 0, 0.5], ["N", "1c", 0.5, 0.5, 0]], "relaxed_in": "r²SCAN", "starting_structure": "an ordered model of a disordered alloy, made by putting other elements into a structure from the Materials Project or the Crystallography Open Database and relaxing it with the learned potential PET-OMat"}, "values": {"replaces": "Ta", "heat_of_solution_from_its_element_eV": -0.24, "chemical_potential_of_the_replaced_atom_for_that_heat_from_its_element_eV": -1.56, "heat_of_solution_at_saturation_eV": -0.24, "change_of_volume_Å3_per_solute_atom": -2.2, "solute_moment_μB": 1.9}, "ground_state": {"method": "r²SCAN", "program": "dft", "energy_above_hull_meV_per_atom": 154, "magnetic_order": "none"}, "notes_on_the_results": {"notes": ["Its heat of solution on Ta is −0.24 eV, counted from ferromagnetic fcc Co (space group Fm-3m, lower in r²SCAN than its usual form), so dissolving it gives off heat. That is for the growth of the host that favours the solute most, with a chemical potential, counted from the element at 0 K, of −1.56 eV for Ta, in equilibrium with solid TiN from the Materials Project and solid TiTa₉N₁₂ from our own calculations. It would be 0.43 eV on Ti, 2.46 eV on N2 and 2.52 eV on N1, in the growth that favours each. So those differences aren't site preferences. In a growth in which the host is poorest in Ta, the Co prefers the site of Ta to that of Ti by 0.66 eV. In a growth in which the host is poorest in Ti, the Co prefers the site of Ta to that of Ti by 0.66 eV. In a growth in which the host is poorest in N, the Co prefers the site of Ta to that of Ti by 0.66 eV. None of the compounds of Co that were calculated would form first in that growth, so the heat at saturation is the same. With little or no cost even then, it may dissolve far beyond the dilute limit, or form a compound that isn't listed. The host lies 154 meV per atom above its competing phases, which set the chemical potentials. Its own atoms' are on average that much higher, and one element's may be several times that, which would shift the heats. r²SCAN puts the magnetic metal Co too low in energy beside many of its compounds, so a heat that is counted from it may be some tenths of an eV too high, above all where the solute loses its moment.", "Relaxing moves the nearest atoms: 6 N by 0.03 Å outwards on average. By the cell's stress and the host's bulk modulus, each atom of Co would shrink the crystal by 2.2 Å³, or 22% of a mean atom's volume. The Co has a moment of 1.95 μB. A real solute's may fluctuate or be screened, which this calculation can't show, and its size and heat depend on it. The cell has a net moment of 2.20 μB, along the solute's."]}, "run_times": {"this_property": ["Choice of a supercell: 3 s on 16 vCPUs (AMD EPYC).", "r²SCAN single point, 15 runs: from 15 s (4 atoms, 3,888 k-points) to 6.3 min (72 atoms, 6×6×6 k-mesh, spin-polarised) on 16 vCPUs (AMD EPYC), summing to 35 min.", "r²SCAN relaxation in a fixed cell, 14 runs (72 atoms, 3×3×3 k-mesh): from 36 s (6 steps) to 3.6 min (spin-polarised, 9 steps) on 16 vCPUs (AMD EPYC), summing to 28 min.", "Together these used 17 vCPU-hours.", "Its runs, timed or not, include those on the perfect crystal, but not any shared ones behind its elements' energies and its competing phases."]}}